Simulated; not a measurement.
{"formula": "Ca4AgIn12", "space_group": "Im-3m", "property": "optical response and colour of a metal", "method": {"name": "r²SCAN", "program": "dft", "known_error": "In our tests on 21 metals, its reflectance near 633 nm missed the measured one by 4 percentage points in the median, but by 19 to 28 in copper, TiN and AuAl₂, and in an earlier test by 38 in VN."}, "notes": ["The spectrum is that of independent particles, without local fields or spin–orbit coupling. The free electrons' damping isn't calculated, but taken as 0.1 eV. The transitions between bands are smeared by 0.1 eV, and their lifetimes, which would smooth peaks and dips, are left out.", "A reflectance is a flat surface's at normal incidence, and the colour is that of its mirror reflection in daylight. They and ε are means over polarisations. The film is free-standing and has that mean ε, and the sunlight is AM1.5G. The sphere is far smaller than the wavelength, and a value for a range is a mean over photon energy.", "The lowest plasmon is taken as the first energy at which ε₁ rises through zero with an ε₂ under 2, or under 5 if that zero is sharp. The strongest peak of energy loss can lie far higher. Over 8 eV ε₁ often grazes zero, so the plasmon can be many eV wide, and another zero could have counted. Its energy hasn't been tested against measurement."], "structure": {"cell": {"a": 9.565}, "sites": [["Ca", "8c", 0.25, 0.25, 0.25], ["Ag", "2a", 0, 0, 0], ["In", "12d", 0.25, 0, 0.5], ["In", "12e", 0.2913, 0, 0]], "relaxed_in": "r²SCAN", "starting_structure": "a calculated one from the Alexandria database"}, "values": {"unscreened_plasma_energy_of_free_electrons_eV": 4.91, "lowest_plasmon_eV": 11.25, "interband_onset_eV": null, "reflectance_percent": {"450 nm": 72, "550 nm": 77, "633 nm": 79, "650 nm": 79}, "permittivity_at_633_nm": {"ε1": -23, "ε2": 18}, "interband_ε2": {"0.5 eV": 102, "0.75 eV": 107, "1 eV": 67, "1.25 eV": 48, "1.5 eV": 32, "2 eV": 16, "3 eV": 7.9, "5 eV": 4.7}, "plasmonic_quality_−ε1/ε2_at_633_nm": 1.3, "colour_CIELAB": {"L*": 90, "a*": 0, "b*": 4, "C*": 4}, "sunlight_absorbed_by_an_opaque_piece_percent": 22, "daylight_through_a_10_nm_film_percent": 24, "absorption_of_a_small_sphere_in_water_um2_per_um3": {"400 to 700 nm": 14, "700 to 1350 nm": 2.3}, "mean_interband_ε2_from_800_to_2500_nm": 71}, "ground_state": {"method": "r²SCAN", "program": "dft", "energy_above_hull_meV_per_atom": 48, "magnetic_order": "none"}, "notes_on_the_results": {"notes": ["With the transitions between bands, the lowest plasmon lies at 11.25 eV, where the mean ε₁ rises through zero and ε₂, with the free electrons' part, is 0.21.", "The mean ε₂ of the transitions between bands is already over 1 at 0.3 eV, the lowest energy that is looked at, so no onset is given. A clear window, in which it stays under 1 just above the plasmon, is looked for only where the plasmon lies under 5 eV.", "The absorption of a small sphere of it in water has no strong, clear peak between 0.5 and 5 eV, but rises to 105 μm² per μm³ by 5 eV. The sphere's plasmon needs ε₁ near −3.5 and a small ε₂."]}, "run_times": {"this_property": ["r²SCAN single point with independent-particle optics (17 atoms, 6×6×6 k-mesh, 250 bands, k·p interpolation between the k-points): 1.8 min on 4 vCPUs (AMD EPYC)."]}}